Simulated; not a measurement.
{"formula": "TiS3", "space_group": "P2_1/m", "property": "relaxed structure and ground state", "method": {"name": "BLYP", "program": "dft", "in_general": "The crystal is relaxed with density functional theory in a plane-wave PAW code, using BLYP, a GGA functional, with spin. DFT starts from a learned potential's guess (PET-MAD or PET-OMat) where that lies near the starting structure, and from the starting structure too where the guess goes far. A few collinear magnetic orders are tried wherever a moment survives, and the relaxation keeps the starting symmetry unless such an order lowers it. All this is at 0 K, for perfectly ordered crystals, without zero-point energy, spin–orbit coupling, a Hubbard U or long-range dispersion forces."}, "caution": "Some of these results are doubtful; see the notes after them.", "values": {"volume_Å3_per_atom": 32.2, "density_g_per_cm3": 1.86, "formation_energy_eV_per_atom": -0.957, "band_gap_eV": 0.36, "least_direct_gap_eV": 0.36, "magnetic_order": "none"}, "structure": {"cell": {"a": 5.202, "b": 3.489, "c": 14.203, "beta": 92.08}, "sites": [["Ti", "2e", 0.2406, 0.25, 0.4047], ["S", "2e", -0.0312, 0.25, 0.703], ["S", "2e", 0.5714, 0.25, 0.703], ["S", "2e", 0.747, 0.25, 0.4698]], "relaxed_in": "BLYP", "starting_structure": "a measured one from the Crystallography Open Database", "before_relaxation": {"space_group": "P2_1/m", "cell": {"a": 4.948, "b": 3.379, "c": 8.748, "beta": 97.62}, "sites": [["Ti", "2e", 0.2128, 0.25, 0.349], ["S", "2e", 0.0386, 0.25, 0.8236], ["S", "2e", 0.6117, 0.25, 0.827], ["S", "2e", 0.7399, 0.25, 0.4486]]}}, "measured": ["The calculation began from the structure of COD 1520546 (Lipatov et al., Nanoscale, 2015, doi:10.1039/c5nr01895a)."], "notes_on_the_results": {"notes": ["Relaxed TiS₃: space group P2_1/m, 8 atoms in the primitive cell, 32.20 Å³ per atom, 1.86 g/cm³", "Neighbours: Ti has 8 S (2 at 2.49, 4 at 2.54 and 2 at 2.76 Å). S1 has 1 S at 2.07 Å and 2 Ti at 2.54 Å. S2 has 1 S at 2.07 Å and 2 Ti at 2.54 Å. S3 has 4 Ti (2 at 2.49 and 2 at 2.76 Å). The shortest Ti–Ti distance is 3.49 Å.", "The strongest bonds, judged by their lengths, form layers.", "DFT ends in this structure from a learned potential's guess, which lay near the starting structure.", "Formation energy: −0.957 eV per atom, from hcp Ti (space group P6_3/mmc) and orthorhombic S₈ (space group Fddd).", "Magnetism: no moments. No lower state came from starting with parallel or opposed spins.", "Band gap (BLYP): 0.36 eV, direct, at the zone-boundary point k = (0, 0, 0.5). The valence bands are as high at Γ, to within 0.01 eV. Here k is in the reciprocal axes of the conventional cell."], "on_the_method": {"caveats": ["Its layers, chains or molecules are all but unbound in this functional, so its volume probably depends on where the relaxation stopped."]}}, "run_times": {"this_calculation": ["BLYP single point, 5 runs (8 atoms): from 4 s (48 k-points, cell with vacuum, light settings) to 6 s (192 k-points) on 4 vCPUs (AMD EPYC), summing to 24 s.", "BLYP relaxation, 2 runs (8 atoms): 5 s (70 k-points, 2 steps) and 43 s (126 k-points, 27 steps) on 4 vCPUs (AMD EPYC).", "BLYP relaxation (8 atoms, 144 k-points, 2 steps): 7 s on 16 vCPUs (Intel Xeon).", "BLYP single point with band energies, 2 runs (8 atoms, 96 k-points, cell with vacuum): 5 s (bands at 23 k-points) and 9 s (bands at 161 k-points) on 4 vCPUs (AMD EPYC).", "Together these used 7.6 vCPU-minutes."]}}